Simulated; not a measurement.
{"formula": "Cm2Br3", "space_group": "C2/m", "property": "relaxed structure and formation energy", "method": {"name": "r²SCAN+rVV10", "program": "dft", "known_error": "On compounds of Pa to Cm in our tests, with or without rVV10, it missed over 50 measured formation enthalpies by 0.07 to 0.08 eV per atom and 147 volumes by 2.2% on average."}, "notes": ["DFT took every step of the relaxation. No distortion of lower symmetry was looked for, except any that an order of spins or orbitals brings, so the crystal may be unstable against one.", "The values with spin–orbit coupling rest on a further run, with no atom moved and the spins started along c. All the others leave it out. With Pa to Cm we haven't tested the coupling's effect on the formation energy against measurement, and it can differ much between functionals and between programs.", "The hull is built from a list of measured and predicted phases of these elements, in the same method. Most of those were relaxed by a learned potential and then loosely by DFT, which in a few left the potential's cell as it was.", "In our tests the cohesive energies of Th to Cm missed by up to 1 eV per atom.", "The density takes Cm's mass number as 247.", "A label such as Cm1 counts that element's sites, in the structure's order.", "Nearly all the compounds of Cm from which the hull is built are copies of like elements' compounds, so a missing competing phase is likelier than usual.", "Curium has no stable isotope, so this crystal is radioactive.", "r²SCAN+rVV10 can choose the wrong magnetic order, or give one to a crystal that really has none."], "caution": "Some of these results are doubtful; see the notes after them.", "values": {"formation_energy_eV_per_atom": -1.616, "energy_above_hull_meV_per_atom": 35, "cohesive_energy_eV_per_atom": 4.16, "band_gap_eV": 0.78, "gap_is_direct": false, "least_direct_gap_eV": 0.85, "density_g_per_cm3": 7.95, "volume_Å3_per_atom": 30.64, "magnetic_order": "antiferromagnetic", "kind_of_order_is_decided_in_this_method": true, "net_moment_μB_per_formula_unit": 0.0, "formation_energy_with_spin_orbit_eV_per_atom": -1.586, "band_gap_with_spin_orbit_eV": 0.76, "dimensions_of_bonding": 3, "is_polar": false, "nearest_neighbours_Å": {"Cm–Br": 2.91}, "neighbours": {"Cm1": "5 Br (2 at 2.96, 2 at 2.98 and 1 at 3.44 Å) and 3 Cm (1 at 3.44 and 2 at 3.76 Å)", "Cm2": "5 Br at 2.91 to 3.04 Å and 2 Cm at 3.76 Å", "Br1": "3 Cm (2 at 3.02 and 1 at 3.04 Å)", "Br2": "4 Cm (1 at 2.91, 2 at 2.98 and 1 at 3.44 Å)", "Br3": "3 Cm (1 at 2.93 and 2 at 2.96 Å)"}, "lowest_mixture_of_other_formulas": [{"formula": "CmBr2", "space_group": "P6_3/mmc", "share_of_atoms": 0.9, "formation_energy_eV_per_atom": -1.834, "structure_is_by_analogy": true}, {"formula": "Cm", "share_of_atoms": 0.1}], "energy_above_that_mixture_meV_per_atom": 35}, "structure": {"cell": {"a": 16.273, "b": 3.979, "c": 10.764, "beta": 118.43}, "sites": [["Cm", "4i", 0.0827, 0, 0.4438], ["Cm", "4i", 0.3674, 0, 0.2128], ["Br", "4i", 0.1584, 0, 1.0135], ["Br", "4i", 0.271, 0, 0.381], ["Br", "4i", 0.4504, 0, 0.7794]], "relaxed_in": "r²SCAN+rVV10", "before_relaxation": {"source": "a guess, made by putting other elements into another crystal's structure, with its cell estimated from like compounds, by learned potentials and a fit to DFT's volumes", "space_group": "C2/m", "cell": {"a": 18.734, "b": 3.995, "c": 11.73, "beta": 125.01}, "sites": [["Cm", "4i", 0.0791, 0, 0.4719], ["Cm", "4i", 0.3624, 0, 0.2145], ["Br", "4i", 0.1655, 0, 0.9972], ["Br", "4i", 0.2791, 0, 0.3691], ["Br", "4i", 0.4646, 0, 0.7435]]}}, "notes_on_the_results": {"notes": ["The crystal's relaxation moved far from the starting structure.", "Through its 5 Br, Cm1 shares edges with 4 Cm, and corners with 5 Cm (Cm–Br–Cm 79 to 157°). Through its 5 Br, Cm2 shares edges with 2 Cm, and corners with 7 Cm (Cm–Br–Cm 79 to 157°).", "The crystal's strongest bonds, judged by their lengths, formed layers before its relaxation, and now form a three-dimensional network. A bond that joins them, Cm–Br, has shortened from 4.55 to 3.44 Å.", "The formation energy is relative to antiferromagnetic distorted double hcp Cm and solid Br₂.", "The band gap is indirect, from a point near k = (0, 0.33, 0.45) to a point near k = (0, 0.43, 0). The least direct gap lies at a point near k = (0, 0.43, 0). Here k is in the reciprocal axes of the conventional cell.", "At its size, the gap in r²SCAN+rVV10 is typically 20 to 40% too narrow, by our tests, and can be under half the real one."]}, "run_times": {"relaxation_and_ground_state": ["r²SCAN+rVV10 single point (10 atoms, 24 k-points, spin-polarised): 3.8 min on 4 vCPUs (Intel Xeon).", "r²SCAN+rVV10 single point, 35 runs (spin-polarised): from 16 s (10 atoms, 60 k-points, light settings) to 96 s (20 atoms, 48 k-points, light settings) on 16 vCPUs, summing to 24 min.", "r²SCAN+rVV10 relaxation, 5 runs (10 atoms, spin-polarised): from 84 s (60 k-points, 2 steps) to 5.4 min (60 k-points, 9 steps) on 16 vCPUs (Intel Xeon), summing to 15 min.", "r²SCAN+rVV10 single point with band energies, 4 runs (10 atoms, spin-polarised): from 95 s (54 k-points, bands at 12 k-points) to 2.6 min (144 k-points, bands at 133 k-points) on 16 vCPUs (Intel Xeon), summing to 8.5 min.", "r²SCAN+rVV10+SOC single point with band energies (10 atoms, 54 k-points, bands at 12 k-points): 7.5 min on 16 vCPUs (Intel Xeon).", "Together these used 15 vCPU-hours."]}}